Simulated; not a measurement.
{"property": "capture of carriers at a defect's level", "host": "Hf₀.₅Zr₀.₅O₂ in hafnia's polar orthorhombic form, with Hf and Zr in alternate (001) planes", "formula": "HfZrO4", "space_group": "Pc", "defect": "F on a site of O next to W on a site of Hf", "symbol": "F_O–W_Hf", "level": "(0/-1)", "lies_on": "site 2 of O's 4 kinds (2 Hf and 1 Zr at a mean 2.11 Å in the crystal)", "series": ["Capture at the levels of F_O–W_Hf in Hf₀.₅Zr₀.₅O₂ in hafnia's polar orthorhombic form, with Hf and Zr in alternate (001) planes", "Capture at the (0/-1) level of F_O in Hf₀.₅Zr₀.₅O₂ in hafnia's polar orthorhombic form, with Hf and Zr in alternate (001) planes, alone and with a neighbouring defect", "Capture at the (0/-1) level of W_Hf in Hf₀.₅Zr₀.₅O₂ in hafnia's polar orthorhombic form, with Hf and Zr in alternate (001) planes, alone and with a neighbouring defect"], "method": "Every value is calculated by DFT, and not measured, in our plane-wave PAW DFT code. Each is under its method's name: the screened hybrid HSE06; DD-r²SCAN, which is r²SCAN with a share of 1/ε∞ = 0.205 of unscreened exact exchange; the middle-range hybrid HISS; or plain r²SCAN, whose gap is too narrow. The cell has 144 sites, on r²SCAN's lattice, with one mean-value k-point and smooth cutoffs centred on 510 eV (HSE06 and HISS) and 570 eV (DD-r²SCAN and r²SCAN). Each charge's start came from a search of many sites, shapes and spins in r²SCAN and HSE06, on an earlier build. HSE06 relaxed those starts. To find two states that a downhill path joins, one charge's structure is then given the other charge and relaxed. Each method relaxed both states at those spins, and followed each along the line through the minima, with closed shells kept unpolarised. Lower electronic states were searched for at both minima's structures, and not at the other points. The points take a looser SCF tolerance than the default, which moved a test's energy by under 0.2 meV. Where the carrier leaves its orbital on the defect, the difference of the two curves is extended as a straight line. Levels have Kumagai and Oba's correction (Phys. Rev. B 89, 195205), and count from that method's own band edges. The ions beyond the cell are added, as a second vibration that a point charge displaces, to the relaxation energies, Huang–Rhys factors, light, barriers and cross-sections. Cross-sections follow Alkauskas, Yan and Van de Walle (Phys. Rev. B 90, 075202), on each method's anharmonic curves. All take HSE06's electron–phonon coupling with the bands within 26 meV of the edge, uncorrected for the cell's charge, and a point charge's Sommerfeld factor at HSE06's harmonic mean mass. That analysis is by our own code. There is no spin–orbit coupling, dispersion term, vibrational entropy or narrowing of the gap by vibrations.", "lab_check": {"result": "This kind missed most of the marks that were set before it was compared with measurements. Only its levels passed. The figures are HSE06's, mostly for Si, Ge and GaN, and no gate oxide or silicon nitride was checked.", "levels": "Passed in HSE06 and DD-r²SCAN, and missed in the other two. 55 of 57 were found, and missed by 0.13 eV on average (10% of the gap), and by up to 0.67. DD-r²SCAN's missed by 0.13, HISS's by 0.18 and r²SCAN's by 0.28. Differences within a host missed by 0.14 eV, which is 90% of their mean size, though those over 0.2 eV had the right sign in 93% of pairs. The only three in oxides (Ga₂O₃ and ZnO) were all about 0.4 eV too shallow (34 to 71% of their depth). HSE06's gaps of GaN and AlN are 8% too narrow, and the other hybrids' 5 to 16% too wide. Oxides' gaps may be further off.", "relaxation_energies": "Missed. 20 were too large by 0.17 eV on average (53% of the measured mean), as an offset and not a factor, and the other hybrids' were larger still. In GaN about 0.07 eV of that comes from how the measured ones are defined. Changes within a host were good to 28%, and those over 0.1 eV had the right sign in 96% of pairs. Ten phonon energies were 37% too low, largely as they leave out the ions beyond the cell.", "light": "Missed. All 16 energies were too low, by 0.45 eV on average (17%; DD-r²SCAN's missed by 12% and HISS's by 11%) and by up to 1.3 in ZnO, though changes over 0.2 eV within a host all had the right sign. Ten widths in GaN were within 11% on average, but their order was unreliable.", "cross_sections": "Missed badly. 30 of 44 got a value. The 16 that release under three times their relaxation energy were off by a median factor of 10, and by up to 10⁵. The other 14 were off by a median factor of about 6,000, and by up to 10¹⁰ or more, nearly all too low, as were all 7 at attractive centres.", "barriers": "Missed. The cross-sections' own had a value for only 11, which missed by 0.02 eV on average, or as much as their size. Of the 16 classical barriers on the curves, 8 were under 0.1 eV, and the rest were 0.12 to 2.3 eV. So a high barrier or a small cross-section here doesn't show that the real capture is slow."}, "known_error": "A random sample, of 69 levels of 25 defects, was repeated in HSE06 in a cell about twice as large, at one k-point. In gaps over 2 eV the levels moved by 0.3% of the gap on average, the relaxation energies by 1.5% of their mean and the barriers by 5% of theirs. In narrower gaps those were 1.3%, 7% and 27%, the last mostly in a few cases. Cross-sections typically moved under twofold, but at worst by over 10⁵ (in Ge). By the later, fuller set of those repeats, about one in nine distances between the minima, and one in seven Huang–Rhys factors, moved by 10% or more. Searching 26 crossings in all coordinates changed their barriers by about 20% of their mean, and lowered 5 by over 0.1 eV. In a small cell, VASP's HSE06 repeated 172 sums of the two relaxation energies to 0.3% of their mean in the wider gaps, and to 0.5% in the narrower. In one more it ended in another electronic state, and was 55% higher. A barrier that rests on an extended curve is rough. Searching 61 defects again, with three times the random moves, found a lower state at 7 of their 183 stable charges (4%).", "definitions": "Q is the mass-weighted distance along the straight line from the higher charge's minimum (x = 0) to the lower's (x = 1). A charge's relaxation energy is its energy at the other's structure above its own minimum. Its phonon energy is from the cell's curvature along Q about that minimum, and its Huang–Rhys factor counts the phonons in its relaxation. A barrier on the curves is the least classical energy at which the two states meet, with the carrier at its band's edge. Tunnelling or a crossing off the line can make a real activation energy far lower, and a repulsive centre's field adds to it. Marcus's is (released − λ)²/4λ, for the mean relaxation energy λ, where the two are within twofold. A capture is inverted if it releases more than the final charge's relaxation energy. Light's energies are vertical ones, between the level and that band's edge. They're given where they lie in the gap and both charges keep the carrier on the defect, and don't show that it glows. A width is at half height, for a Gaussian. It takes one vibration along the line for all those in the cell, and so is narrower than they would give wherever soft and stiff ones both take part. A cross-section is for direct capture by many phonons alone, into one final structure, and is the coefficient over √(3kT/m), with the density-of-states mass. It leaves out capture through excited or hydrogen-like states, other vibrations, Auger capture and light, so a real one can be far larger. The carrier is taken to be in its band, though many oxides trap holes by themselves. A host's atom between the sites, with an empty site beside it, has sometimes just swung aside by about 1 Å, with its bonds whole. A small v is a vacancy.", "notes_with_values_in_HSE06_unless_they_name_another_method": ["In this host HSE06 traps a hole with no defect, about 0.35 eV from its band's edge. So a defect binds one only by as much as its level is deeper than that."], "band_gap_eV": {"HSE06": 5.62, "DD-r²SCAN": 6.33, "HISS": 6.49, "r²SCAN": 4.47}, "level_above_valence_band_eV": {"HSE06": 4.76, "DD-r²SCAN": 5.22, "HISS": 5.6, "r²SCAN": 3.88}, "distance_between_the_minima_u½Å": {"HSE06": 3.5, "DD-r²SCAN": 3.58, "HISS": 3.6, "r²SCAN": 3.52}, "longest_move_of_an_atom_Å": {"HSE06": 0.2, "DD-r²SCAN": 0.21, "HISS": 0.21, "r²SCAN": 0.21}, "part_of_each_relaxation_energy_from_ions_beyond_the_cell_eV": 0.29, "states": [{"charge": 0, "net_spin_μB": 3, "structure_in_HSE06": "One W lies 0.38 Å from a 7-fold site of Hf, with 5 O at 2.04 to 2.16 Å and 1 F at 2.20 Å. One F lies on a 3-fold site of O, with 1 W at 2.20 Å, 1 Zr at 2.28 Å, 1 Hf at 2.33 Å and 7 O at 2.52 to 2.93 Å. Those two atoms are 2.20 Å apart.", "relaxation_energy_eV": {"HSE06": 1.19, "DD-r²SCAN": 1.24, "HISS": 1.3, "r²SCAN": 1.1}, "phonon_energy_meV": {"HSE06": 24, "DD-r²SCAN": 24, "HISS": 25, "r²SCAN": 23}, "Huang_Rhys_factor": {"HSE06": 41.0, "DD-r²SCAN": 42.0, "HISS": 43.0, "r²SCAN": 39.0}}, {"charge": -1, "net_spin_μB": 2, "structure_in_HSE06": "One W lies 0.58 Å from a 7-fold site of Hf, with 5 O at 2.05 to 2.25 Å, 1 F at 2.32 Å and 1 Zr at 2.81 Å. One F lies on a 3-fold site of O, with 1 Zr at 2.28 Å, 1 Hf at 2.30 Å, 1 W at 2.32 Å and 6 O at 2.52 to 2.86 Å. Those two atoms are 2.32 Å apart.", "relaxation_is_a_rough_one_from_an_extended_curve_in": "HSE06, DD-r²SCAN, HISS and r²SCAN", "relaxation_energy_eV": {"HSE06": 1.09, "DD-r²SCAN": 1.14, "HISS": 1.18, "r²SCAN": 0.95}, "phonon_energy_meV": {"HSE06": 27, "DD-r²SCAN": 27, "HISS": 28, "r²SCAN": 25}, "Huang_Rhys_factor": {"HSE06": 33.0, "DD-r²SCAN": 35.0, "HISS": 35.0, "r²SCAN": 30.0}}], "electron_capture": {"reaction": "F_O–W_Hf(0) + e⁻ → F_O–W_Hf(-1)", "centre": "neutral", "energy_released_eV": {"HSE06": 0.86, "DD-r²SCAN": 1.11, "HISS": 0.89, "r²SCAN": 0.59}, "barrier_rests_on_an_extended_curve_in": "HSE06, DD-r²SCAN, HISS and r²SCAN", "barrier_on_the_curves_eV": {"HSE06": 0.01, "DD-r²SCAN": 0.0, "HISS": 0.02, "r²SCAN": 0.04}, "Marcus's_barrier_eV": {"HSE06": 0.02, "DD-r²SCAN": 0.0, "HISS": 0.02, "r²SCAN": 0.05}, "absorbed_light_that_frees_the_carrier_eV": {"HSE06": 2.05, "DD-r²SCAN": 2.35, "HISS": 2.19, "r²SCAN": 1.69}, "direct_multiphonon_cross_section_at_300_K_cm²": {"HSE06": 1.2e-14, "DD-r²SCAN": 2.2e-14, "HISS": 1e-14, "r²SCAN": 5.2e-15}, "its_range_among_the_hybrids_in_decades": 0.3, "in_HSE06": {"coupling_eV_per_u½Å": 0.025, "coupling_taken_at": "F_O–W_Hf(-1)", "Sommerfeld_factor_at_300_K": 1.0, "coefficient_at_300_K_cm³_per_s": 1.1e-07, "cross_section_cm²": {"150 K": 1.8e-14, "450 K": 9.3e-15}, "its_activation_energy_near_300_K_eV": -0.02}}, "hole_capture": {"reaction": "F_O–W_Hf(-1) + h⁺ → F_O–W_Hf(0)", "centre": "attractive", "energy_released_eV": {"HSE06": 4.76, "DD-r²SCAN": 5.22, "HISS": 5.6, "r²SCAN": 3.88}, "barrier_on_the_curves_eV": {"HSE06": "over 2.5", "DD-r²SCAN": "over 2.5", "HISS": "over 2.5"}, "Marcus's_barrier_eV": {"HSE06": "over 2.5", "DD-r²SCAN": "over 2.5", "HISS": "over 2.5", "r²SCAN": 1.99}, "emitted_light_eV": {"HSE06": 3.57, "DD-r²SCAN": 3.98, "HISS": 4.3, "r²SCAN": 2.78}, "its_width_at_0_K_eV": {"HSE06": 0.5, "DD-r²SCAN": 0.51, "HISS": 0.52, "r²SCAN": 0.49}, "doubts_on_the_cross_section": "In HSE06 the capture releases over three times its relaxation energy, where one vibration gives far too little, and other routes usually take over. The coupling along the line is very weak, as it is where symmetry forbids it, so other vibrations, or a band just past the edge, may carry the capture. An attractive centre often captures much faster through its hydrogen-like states.", "direct_multiphonon_cross_section_at_300_K_cm²": {"HSE06": "under 1e-24", "DD-r²SCAN": "under 1e-24", "HISS": "under 1e-24", "r²SCAN": "under 1e-24"}, "in_HSE06": {"coupling_eV_per_u½Å": 0.0008, "coupling_taken_at": "F_O–W_Hf(-1)", "Sommerfeld_factor_at_300_K": 9.0}}, "agreement_between_methods": {"the_level_lies": {"in the gap's upper half": "HSE06, DD-r²SCAN, HISS and r²SCAN"}, "the_lower_barrier_on_the_curves_is": {"the electron's": "HSE06, DD-r²SCAN, HISS and r²SCAN"}, "the_electron's_capture_is": {"not inverted": "HSE06, DD-r²SCAN, HISS and r²SCAN"}, "the_hole's_capture_is": {"inverted": "HSE06, DD-r²SCAN, HISS and r²SCAN"}, "range_of_λ_among_the_hybrids_as_percent_of_its_mean": 8}, "atoms_in_HSE06": {"orbital_that_takes_the_carrier": "By Löwdin's projections at x = 0.5 and one k-point, which can make like atoms differ, it has 42% on W1 (mostly d) and 31% on Zr2 (mostly d), and 4% on the half of the atoms that is furthest from the defect.", "bonds_and_near_distances_that_change_most_Å_from_0_to_-1": ["Zr2–W1 3.101 → 2.807", "O8–W1 2.802 → 3.025", "W1–F1 2.198 → 2.316", "Zr3–O1 2.232 → 2.125", "O4–W1 2.149 → 2.248", "Zr2–O9 2.099 → 2.197"], "columns": "atom | place at x = 0, in Å from the defect's middle | move to x = 1, in Å | moments at x = 0 and 1, in μB | Bader charges likewise", "nearest_atoms": ["W1 | 0.56 -0.81 0.48 | 0.19 0.01 0.08 | 2.23 1.59 | 2.08 1.73", "F1 | -0.56 0.81 -0.48 | 0.02 0.04 0.06 | 0.05 0.03 | -0.83 -0.83", "O1 | 1.55 -2.22 1.58 | -0.06 -0.17 0.03 | 0.07 0.05 | -1.35 -1.34", "O2 | 0.75 0.19 2.27 | -0.08 -0.02 0.10 | 0.08 0.07 | -1.33 -1.33", "O3 | 2.03 0.27 -0.51 | -0.05 0.08 -0.14 | 0.08 0.05 | -1.35 -1.35", "O4 | -1.06 -1.80 1.48 | 0.01 0.01 -0.01 | 0.05 0.03 | -1.36 -1.36", "O5 | 1.34 -2.17 -1.01 | 0.01 0.02 0.00 | 0.06 0.06 | -1.38 -1.38", "Zr1 | -0.02 1.95 -2.38 | 0.01 -0.02 0.02 | 0.01 0.01 | 2.74 2.74", "Hf1 | -2.45 1.94 0.29 | 0.01 0.00 -0.01 | 0.01 0.00 | 2.78 2.78", "O6 | -1.33 3.16 -1.02 | -0.01 0.01 0.00 | 0.00 0.00 | -1.39 -1.39", "O7 | -3.22 0.24 -0.48 | 0.00 0.00 0.00 | 0.00 0.00 | -1.38 -1.38", "O8 | -1.45 -1.91 -1.13 | -0.02 -0.02 -0.03 | 0.03 0.01 | -1.34 -1.33", "Zr2 | 2.59 -0.76 2.83 | -0.08 -0.01 -0.08 | 0.08 -0.07 | 2.71 2.49", "Zr3 | -0.07 -3.15 2.79 | -0.02 -0.01 0.00 | 0.02 0.01 | 2.74 2.73", "Zr4 | -0.09 1.93 2.82 | -0.02 0.01 0.01 | 0.04 0.03 | 2.73 2.71", "O9 | 3.94 -1.79 4.06 | 0.01 -0.01 -0.02 | 0.00 0.00 | -1.39 -1.39"]}, "curves_in_HSE06": {"columns": "x | Q in u½Å | the cell's energy in eV above its own minimum, of F_O–W_Hf(0) | of F_O–W_Hf(-1). Brackets mark a point that the curve leaves out, as one charge's electrons are changing their state there or before it, and a dash one that wasn't obtained.", "points": ["-1.63 | -5.71 | 2.605 | –", "-1.22 | -4.28 | 1.416 | –", "-0.82 | -2.89 | 0.617 | –", "-0.40 | -1.42 | 0.142 | (1.010)", "0.00 | 0.00 | 0.000 | (0.750)", "0.25 | 0.88 | 0.054 | 0.479", "0.50 | 1.75 | 0.217 | 0.233", "0.75 | 2.63 | 0.495 | 0.063", "1.00 | 3.50 | 0.899 | 0.000", "1.38 | 4.84 | 1.779 | 0.169", "1.71 | 5.98 | 2.813 | 0.624", "2.03 | 7.12 | 4.134 | 1.423", "2.36 | 8.27 | 5.777 | 2.623"]}, "host_crystal": {"primitive_cell_Å": ["0.0000 5.0511 0.0000", "-0.0077 0.0000 5.0781", "5.2654 0.0000 -0.0080"], "supercell_matrix": [[-2, 1, -1], [1, -2, -1], [-1, -2, 1]], "nearest_image_Å": 12.5, "means_over_directions_in_r²SCAN": {"optical_permittivity": 4.88, "static_permittivity": 23.6, "mean_longitudinal_optical_phonon_meV": 83}, "masses_of_one_band_and_valley_in_HSE06": {"electron": {"density_of_states": 1.8, "harmonic_mean": 1.8}, "hole": {"density_of_states": 2.5, "harmonic_mean": 1.7}}}, "run_times": ["HSE06 relaxation and search for lower electronic states in our DFT code, 3 runs (144 atoms): 36 to 50 s each on one H100.", "HSE06 in our DFT code: both charges' relaxations, the points of both curves, and the searches for lower electronic states (144 atoms): 282 s on one H100.", "HSE06 relaxation of the perfect supercell, and band edges in the primitive cell, in our DFT code (144 atoms): 24 s on one H200.", "HSE06 electron–phonon couplings with the band edges in our DFT code (144 atoms): 186 s on one H100.", "DD-r²SCAN in our DFT code: both charges' relaxations, the points of both curves, and the searches for lower electronic states (144 atoms): 396 s on one H100.", "DD-r²SCAN relaxation of the perfect supercell, and band edges in the primitive cell, in our DFT code (144 atoms): 31 s on one H200.", "HISS in our DFT code: both charges' relaxations, the points of both curves, and the searches for lower electronic states (144 atoms): 375 s on one H100.", "HISS relaxation of the perfect supercell, and band edges in the primitive cell, in our DFT code (144 atoms): 34 s on one H200.", "r²SCAN in our DFT code: both charges' relaxations, the points of both curves, and the searches for lower electronic states (144 atoms): 1,417 s on 32 vCPUs (AMD EPYC 9755).", "r²SCAN relaxation of the perfect supercell, and band edges in the primitive cell, in our DFT code (144 atoms): 30 s on 32 vCPUs (AMD EPYC)."]}